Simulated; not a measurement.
{"formula": "LaCoIr", "space_group": "C2/m", "property": "magnetic moments under pressure", "method": {"name": "r²SCAN, from cells of slightly less and more volume with the shape and atoms relaxed, at 0 K", "program": "dft", "known_error": "In our tests of r²SCAN on three strongly magnetic metals, the net moment's fall with pressure was within 12% of the measured one in two of them, but three times too small in YFe₂, and in 29 crystals whose d ln m/d ln V was 1 or more, another meta-GGA found no magnetic order in half, and typically differed by a factor of two in the rest."}, "notes": ["The values leave out spin–orbit coupling.", "The remaining notes are on the crystal's structure and ground state.", "r²SCAN puts the magnetic metals Cr, Fe and Co too low in energy beside many of their compounds, so one that has been made can seem unstable, most of all where that element is among its competing phases.", "r²SCAN can give a metal moments that are too large, or that the real one lacks, and can choose the wrong order."], "caution": "The crystal's structure or ground state is in some doubt; see the notes after the results.", "structure": {"cell": {"a": 9.134, "b": 5.057, "c": 5.637, "beta": 123.44}, "sites": [["La", "4i", 0.3783, 0, 0.6369], ["Co", "4e", 0.25, 0.25, 0], ["Ir", "2a", 0, 0, 0], ["Ir", "2c", 0, 0, 0.5]], "relaxed_in": "r²SCAN", "starting_structure": "a calculated one from the Alexandria database"}, "values": {"log_moment_slope_with_log_volume": 1.23, "hydrostatic_bulk_modulus_GPa": 126}, "ground_state": {"method": "r²SCAN", "program": "dft", "energy_above_hull_meV_per_atom": 109, "magnetic_order": "antiferromagnetic"}, "notes_on_the_results": {"notes": ["With 2% less and more volume (steps of 0.02 in ln V), and the shape and atoms relaxed, in the same magnetic order, the pressure changes by +2.63 and −2.40 GPa, which is a bulk modulus of 126 GPa. Each 1% of volume changes a by 0.27%, b by 0.22% and c by 0.39%, and the angles too.", "The integral of the spin density's size, which is 0.79 μB per atom, changes by −2.55% when squeezed and by +2.36% when stretched, so d ln m/d ln V is 1.23.", "The remaining notes are on the crystal's structure and ground state.", "The crystal's relaxation began in space group Imma with 6 atoms in the primitive cell, and didn't keep that symmetry.", "Against the structure on which the magnetic orders were first compared, the lowest one's relaxation strains the crystal by up to 5.2% and shifts atoms by up to 0.05 Å."]}, "run_times": {"this_property": ["r²SCAN relaxation in a fixed cell, 7 runs (12 atoms, 500 k-points, spin-polarised): from 58 s to 3.1 min (both of those: 3 steps) on 16 vCPUs, summing to 12 min."]}}